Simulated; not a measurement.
{"formula": "Ca4Sb2O", "space_group": "I4/mmm", "property": "point defect", "of": {"defect": "F on O's site"}, "method": {"name": "HSE06 supercell at one k-point, with the atoms held where r²SCAN+rVV10 left them after a search in PBEsol, and corrected for its size", "program": "VASP 6.6.1, with our DFT code for the band gap and the permittivities, and pydefect 0.10.1 for the correction"}, "notes": ["Charges from +1 to −1 were calculated, in a supercell of 49 atoms whose images lie 10.4 Å apart. There, at one mean-value k-point, away from Γ, VASP relaxed ten defect structures with PBEsol, and then, with r²SCAN+rVV10, the best at each charge that the defect held. A relaxation stops, often at its first step in the second functional, once it is predicted to gain under 4 meV more in the first or 8 meV in the second, and that gain is counted. One that runs out of steps may have up to 50 meV left. The size correction (after Kumagai and Oba) uses a static permittivity of 17 to 33 by axis.", "Only the nearest neighbours are listed, so longer bonds may be left out.", "A shallow level's depth isn't the hybrid's own, since the model takes its mass and permittivity from the study in r²SCAN.", "The remaining notes are on the crystal's structure and ground state.", "The gap in r²SCAN+rVV10 is typically 20 to 30% too narrow, by our tests.", "With spin–orbit coupling a gap in r²SCAN+rVV10 is usually too narrow, so it needn't be nearer the real one than the gap without."], "caution": "Some of these results are doubtful; see the notes after them.", "values": {"host_band_gap_eV": 1.54, "stable_charges": [1, 0], "transition_levels": [{"charges": "+1/0", "above_valence_band_eV": 1.54, "below_conduction_band_eV": 0.0, "kind": "shallow donor"}]}, "structure": {"cell": {"a": 4.668, "c": 16.212}, "sites": [["Ca", "4c", 0, 0.5, 0], ["Ca", "4e", 0, 0, 0.1651], ["Sb", "4e", 0, 0, 0.3607], ["O", "2a", 0, 0, 0]], "relaxed_in": "r²SCAN+rVV10", "starting_structure": "a measured one from the Crystallography Open Database"}, "ground_state": {"method": "r²SCAN+rVV10", "program": "our DFT code", "energy_above_hull_meV_per_atom": 0, "magnetic_order": "none"}, "notes_on_the_results": {"notes": ["VASP then ran HSE06 on two of the defect's structures and on the perfect cell, with the atoms held. Those are the states that were stable in r²SCAN or might become so, and the hybrid hasn't tested any other charge. The valence-band top is the perfect cell's highest level, moved by r²SCAN's step from its k-point to the true top, and the gap of 1.5 eV is HSE06's by our DFT code. These values leave out spin–orbit coupling, which narrows the ground state's gap by 0.18 eV.", "As the Fermi level rises through the gap, the defect's charge goes from +1 to 0. (+1/0) is shallow: no deeper state of its electron was found, and a hydrogen-like model with a calculated band mass of 0.26 free-electron masses binds it by under 0.01 eV. No negative state was found to be stable in the gap.", "Counting from the valence-band top, the study from r²SCAN+rVV10's energies, in the same gap, has (+1/0) shallow, under 0.01 eV from the conduction-band bottom by a hydrogen-like model.", "At a charge of +1, it has 6 Ca at 2.41 to 2.87 Å, where O had 6 Ca at 2.33 to 2.68 Å.", "In HSE06 some of the charge is in a band at a charge of 0, so that state is left out.", "At a charge of −1 the extra electrons spread widely from each of the search's usual starting structures that settled in PBEsol, whose conduction band lies too low. So four distorted starting structures were relaxed again at a k-point where that band lies 0.37 eV higher. None gave a settled structure with those electrons localised in the gap. A DX centre isn't ruled out.", "These further numbers aren't settled. A state at a charge of 0 isn't counted, since some of the charge is in a band. If it is counted, then by HSE06's own states, at +1 and 0, (+1/0) lies 0.29 eV inside the conduction band. The energy of so spread an electron depends on the cell. At its one k-point, the perfect crystal's lowest empty level lies 0.52 eV above the conduction-band bottom, and the electron gains up to 0.11 eV by exchange with itself."], "on_the_method": {"known_error": "Twenty donors' levels were 0.13 eV from measured ones on average, but the eight deeper than 0.1 eV were 0.3 off and the worst 1.2."}}, "run_times": {"this_property": ["Our DFT code, r²SCAN single point, 2 runs (7 atoms): 6 s (75 k-points) and 7 s (243 k-points) on 4 vCPUs (Intel Xeon Platinum 8488C).", "Our DFT code, r²SCAN single point with band energies, 5 runs (7 atoms, 75 k-points): from 4 s (bands at 5 k-points) to 8 s (bands at 55 k-points) on 4 vCPUs, summing to 29 s.", "Our DFT code, HSE06 single point with band energies (7 atoms, 147 k-points, bands at 2 k-points): 58 s on 16 vCPUs (AMD EPYC).", "Our DFT code, r²SCAN single point with band energies (7 atoms, 147 k-points, bands at 4 k-points): 7 s on 4 vCPUs (AMD EPYC).", "Our DFT code, r²SCAN DFPT Γ-point phonons, permittivity and Born charges with their ground state (7 atoms, 100 k-points, 600-point k-mesh for the density and further k-points of its own for the field's response): 37 s on 16 vCPUs (AMD EPYC).", "pydefect, finite-size charge corrections, 10 runs: 2 to 3 s each on 4 vCPUs, summing to 23 s.", "Its runs, timed or not, include those on the perfect crystal, and the semilocal search for the defect's structures."]}}